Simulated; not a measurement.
{"formula": "SrS3", "space_group": "Aea2", "property": "effective masses", "method": {"name": "r²SCAN+rVV10 without spin–orbit coupling or phonons, as the bare bands' conductivity masses, averaged over each edge's carriers at 300 K", "program": "The DFT code and BoltzTraP2 26.3.1", "known_error": "In our tests against HSE06 with spin–orbit coupling, r²SCAN's mean masses were 8% off for the electrons of 12 semiconductors and 13% off for the holes of nine, which were mostly too light."}, "notes": ["A carrier's mass is the harmonic mean over directions.", "The distance to the next band is the least at one k-point, among the states within 0.1 eV of the edge.", "Coordinates of k are in the reciprocal axes of the conventional cell.", "The remaining notes are on the crystal's structure and ground state.", "A real form can lie above another if it is made at high pressure or temperature. DFT can also misrank two forms, as r²SCAN puts rutile above anatase, and hcp Co above bcc.", "The gap in r²SCAN+rVV10 is typically 20 to 30% too narrow, by our tests."], "values": {"electron_mass_mₑ": 1.1, "electron_masses_by_direction_mₑ": {"along c": 0.77, "along b": 0.85, "along a": 2.8}, "electron_density_of_states_mass_mₑ": 1.5, "effective_density_of_conduction_states_at_300_K_per_cm3": 4.5e+19, "conduction_bottom_at": "zone-boundary point k = (0, 1, 0)", "distance_to_the_next_conduction_band_eV": 0.0, "hole_mass_mₑ": 0.75, "hole_masses_by_direction_mₑ": {"along a": 0.66, "along b": 0.71, "along c": 0.95}, "hole_density_of_states_mass_mₑ": 0.74, "effective_density_of_valence_states_at_300_K_per_cm3": 1.6e+19, "valence_top_at": "zone-boundary point k = (0, 1, 0)", "distance_to_the_next_valence_band_eV": 0.97}, "structure": {"cell": {"a": 6.825, "b": 8.121, "c": 7.088}, "sites": [["Sr", "4a", 0, 0, 0], ["S", "4a", 0, 0, 0.4635], ["S", "8b", 0.1394, 0.1673, 0.6405]], "relaxed_in": "r²SCAN+rVV10", "starting_structure": "a calculated one from the Materials Project"}, "ground_state": {"method": "r²SCAN+rVV10", "program": "dft", "energy_above_hull_meV_per_atom": 22, "magnetic_order": "none"}, "notes_on_the_results": {"notes": ["The remaining notes are on the crystal's structure and ground state.", "Another structure of this formula, one built by analogy with a form of BaS₃, in space group P-42_1m, lies 10 meV per atom below the crystal."]}, "run_times": {"this_property": ["r²SCAN+rVV10 single point with band energies (8 atoms, 60 k-points, bands at 62 k-points): 16 s on 4 vCPUs (AMD EPYC).", "r²SCAN+rVV10 single point with band energies, 4 runs (8 atoms, 60 k-points): from 8 s (bands at 161 k-points) to 12 s (bands at 141 k-points) on 16 vCPUs (AMD EPYC), summing to 40 s.", "BoltzTraP2, band interpolation and Boltzmann transport (8 atoms, 3 bands, 340 irreducible k-points): 4 s on 4 vCPUs (Intel Xeon).", "Together these used 12 vCPU-minutes."]}}